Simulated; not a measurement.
{"formula": "K3Mo10O30", "space_group": "C2/m", "property": "sound speeds, the Debye temperature, and rough estimates of the thermal conductivity", "method": {"name": "Christoffel's equation for sound, starting from the crystal as relaxed in SCAN", "program": "VASP 6.6.1", "in_general": "The elastic constants, from strained cells in the ground state's own method, give the speeds and the Debye temperature. Cahill's model gives the conductivity of a glass, and Slack's formula a rough one for the crystal, with no scattering calculated and the anharmonicity guessed from Poisson's ratio. In our test on 51 measured crystals, with r²SCAN's elastic constants, Slack's was typically off by a factor of 2.6, either way. The ground state's own program gives the stresses. Our own scripts fit the elastic constants to them, and apply the published formulas."}, "structure": {"cell": {"a": 18.374, "b": 7.521, "c": 9.951, "beta": 118.41}, "sites": [["K", "2a", 0, 0, 0], ["K", "4i", 0.3146, 0, 0.7785], ["Mo", "4i", 0.2736, 0, 0.3261], ["Mo", "8j", 0.0792, 0.245, 0.4555], ["Mo", "8j", 0.1381, 0.2506, 0.8467], ["O", "4e", 0.25, 0.25, 0], ["O", "4i", 0.0801, 0, 0.4884], ["O", "4i", 0.1418, 0, 0.8301], ["O", "4i", 0.1811, 0, 0.1638], ["O", "4i", 0.2504, 0, 0.4732], ["O", "4i", 0.3443, 0, 0.1882], ["O", "4i", 0.4131, 0, 0.5095], ["O", "8j", 0.0376, 0.2533, 0.6468], ["O", "8j", 0.0892, 0.2803, 0.9516], ["O", "8j", 0.1002, 0.2453, 0.3078], ["O", "8j", 0.185, 0.2586, 0.6598]], "relaxed_in": "SCAN", "starting_structure": "a measured one from the Crystallography Open Database"}, "values": {"longitudinal_sound_speed_of_a_polycrystal_in_km/s": null, "shear_sound_speed_of_a_polycrystal_in_km/s": null, "Debye_mean_of_the_sound_speeds_in_km/s": null, "highest_sound_speed_in_any_direction_in_km/s": null, "lowest_sound_speed_in_any_direction_in_km/s": null, "acoustic_impedance_of_a_polycrystal_in_MRayl": null, "Debye_temperature_from_the_elastic_constants_in_K": null, "least_lattice_thermal_conductivity_at_300_K_by_Cahill's_model_in_W/(m_K)": null, "lattice_thermal_conductivity_at_300_K_by_Slack's_formula_in_W/(m_K)": null}, "notes_on_the_results": {"notes": ["Sound, from the elastic constants by VASP's SCAN: not settled, since a strained cell's calculation failed."]}, "run_times": {"this_calculation": ["The learned potential PET-OMat, finite-difference Hessian to precondition DFT's relaxation, 5 runs (43 atoms): 21 to 30 s each on 4 vCPUs (AMD EPYC), summing to 2.0 min.", "VASP, SCAN relaxation in a fixed cell for the elastic constants, 4 runs (43 atoms, 294 k-points): from 4.5 h (10 steps) to 12 h (13 steps) on 32 vCPUs, summing to 31 h.", "VASP, SCAN relaxation in a fixed cell for the elastic constants, unfinished (43 atoms, 294 k-points): 13 h on 32 vCPUs (AMD EPYC).", "Together these used 1386 vCPU-hours."]}}